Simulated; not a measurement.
{"formula": "MgPdCm2O6", "space_group": "P2_1/c", "property": "band gap", "method": {"name": "HSE06, without phonons or spin–orbit coupling, but for the values that name the coupling", "program": "dft", "known_error": "We have no test on such magnets, and in our tests on four magnetic dioxides of actinides HSE06 missed the measured gap by 0.3 eV on average."}, "notes": ["HSE06's band edges were sought on its k-mesh, at points where the ground state's bands lie at or near their edges, and where its own levels pointed to a narrower gap. So a place that symmetry doesn't fix is usually taken from those bands, and is only rough.", "That is with the moments along c, and is only an estimate, since a magnet's band edges may be other states in the two methods.", "Coordinates of k are in the reciprocal axes of the conventional cell.", "The remaining notes are on the crystal's structure and ground state.", "Nearly all the compounds of Cm from which the hull is built are copies of like elements' compounds, so a missing competing phase is likelier than usual.", "r²SCAN can choose the wrong magnetic order, or give one to a crystal that really has none."], "structure": {"cell": {"a": 5.43, "b": 5.673, "c": 9.475, "beta": 124.82}, "sites": [["Mg", "2a", 0, 0, 0], ["Pd", "2d", 0.5, 0, 0.5], ["Cm", "4e", 0.2654, 0.0614, 0.7494], ["O", "4e", 0.1537, 0.0306, 0.253], ["O", "4e", 0.2527, 0.6988, 0.0507], ["O", "4e", 0.3583, 0.2055, 0.0526]], "relaxed_in": "r²SCAN", "starting_structure": "a guess, made by putting other elements into another crystal's structure, with its cell estimated from like compounds, by learned potentials and a fit to DFT's volumes"}, "values": {"band_gap_eV": 3.2, "gap_type": "indirect, but nearly direct", "valence_top_at": "near k = (0.49, 0.5, −0.82)", "conduction_bottom_at": "zone-boundary point k = (0.5, 0.5, −0.5)", "least_direct_gap_eV": 3.22, "least_direct_gap_at": "near k = (0.5, 0.5, −0.35)", "band_gap_with_spin_orbit_eV": 2.73}, "ground_state": {"method": "r²SCAN", "program": "dft", "energy_above_hull_meV_per_atom": 0, "band_gap_eV": 1.81, "band_gap_with_spin_orbit_eV": 1.34, "magnetic_order": "antiferromagnetic"}, "notes_on_the_results": {"notes": ["At their nearest, the two edges' k-points lie 0.27 Å⁻¹ apart.", "The gap with spin–orbit coupling is HSE06's, less the 0.47 eV that the coupling takes from the gap in r²SCAN on this structure."]}, "run_times": {"this_property": ["HSE06 single point with band energies (20 atoms, 36 k-points, bands at 10 k-points, spin-polarised): 8.6 min on 16 vCPUs (Intel Xeon)."]}}